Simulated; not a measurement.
{"formula": "Rh5BeGa4", "space_group": "P4/mmm", "property": "optical response and colour of a metal", "method": {"name": "r²SCAN", "program": "dft", "known_error": "In our tests on 21 metals, its reflectance near 633 nm missed the measured one by 4 percentage points in the median, but by 19 to 28 in copper, TiN and AuAl₂, and in an earlier test by 38 in VN."}, "notes": ["The spectrum is that of independent particles, without local fields or spin–orbit coupling. The free electrons' damping isn't calculated, but taken as 0.1 eV. The transitions between bands are smeared by 0.1 eV, and their lifetimes, which would smooth peaks and dips, are left out.", "A reflectance is a flat surface's at normal incidence, and the colour is that of its mirror reflection in daylight. They and ε are means over polarisations. The film is free-standing and has that mean ε, and the sunlight is AM1.5G. The sphere is far smaller than the wavelength, and a value for a range is a mean over photon energy.", "The lowest plasmon is taken as the first energy at which ε₁ rises through zero with an ε₂ under 2, or under 5 if that zero is sharp. The strongest peak of energy loss can lie far higher. Over 8 eV ε₁ often grazes zero, so the plasmon can be many eV wide, and another zero could have counted. Its energy hasn't been tested against measurement."], "structure": {"cell": {"a": 2.959, "c": 14.787}, "sites": [["Rh", "1a", 0, 0, 0], ["Rh", "2g", 0, 0, 0.2043], ["Rh", "2g", 0, 0, 0.4081], ["Be", "1d", 0.5, 0.5, 0.5], ["Ga", "2h", 0.5, 0.5, 0.1034], ["Ga", "2h", 0.5, 0.5, 0.3111]], "relaxed_in": "r²SCAN", "starting_structure": "a calculated one from the Open Quantum Materials Database"}, "values": {"unscreened_plasma_energy_of_free_electrons_eV": 4.71, "least_unscreened_plasma_energy_over_polarisations_eV": 4.41, "polarisation_of_plasmon_and_onset": "none, as they are those of the mean ε", "lowest_plasmon_eV": 20.06, "interband_onset_eV": null, "reflectance_percent": {"450 nm": 49, "550 nm": 47, "633 nm": 47, "650 nm": 48}, "permittivity_at_633_nm": {"ε1": 3.9, "ε2": 17}, "interband_ε2": {"0.5 eV": 20, "0.75 eV": 15, "1 eV": 19, "1.25 eV": 21, "1.5 eV": 20, "2 eV": 16, "3 eV": 14, "5 eV": 4.6}, "colour_CIELAB": {"L*": 74, "a*": 0, "b*": -1, "C*": 1}, "sunlight_absorbed_by_an_opaque_piece_percent": 47, "daylight_through_a_10_nm_film_percent": 26, "width_of_hyperbolic_range_eV": 0.0, "absorption_of_a_small_sphere_in_water_um2_per_um3": {"400 to 700 nm": 14, "700 to 1350 nm": 6.5}, "mean_interband_ε2_from_800_to_2500_nm": 18}, "ground_state": {"method": "r²SCAN", "program": "dft", "energy_above_hull_meV_per_atom": 11, "magnetic_order": "none"}, "notes_on_the_results": {"notes": ["The free electrons' plasma energy is 4.71 eV (4.9 across c and 4.4 along c). The mean ε₁ first rises through zero at 1.00 eV, but with an ε₂ of 21 that is too damped to count as a plasmon. The lowest zero that is sharp, or has little loss, is the plasmon at 20.06 eV.", "Up to 8 eV, the mean ε₂ of the transitions between bands has local peaks of 21 at 1.2 eV and 11 at 6.4 eV. It is already over 1 at 0.3 eV, the lowest energy that is looked at, so no onset is given. A clear window, in which it stays under 1 just above the plasmon, is looked for only where the plasmon lies under 5 eV.", "Between 0.5 and 5 eV, a small sphere of it in water absorbs with its most prominent peak at 4.72 eV, where its cross-section for each volume is 66 μm² per μm³ and ε is −0.11 + 5.5i. The sphere's plasmon needs ε₁ near −3.5 and a small ε₂.", "From 3.22 eV to 3.46 eV, ε₁ is negative for one polarisation and positive for another, and that is the widest of several such stretches. But to count as hyperbolic it has to be larger in size than ε₂ in both, and no such range is 0.05 eV wide. Within that stretch it comes nearest at 3.38 eV, where ε is 0.32 + 11i across c and −0.35 + 12i along c."]}, "run_times": {"this_property": ["r²SCAN single point with independent-particle optics (10 atoms, 484 k-points, 242-point k-mesh for the optics, 138 bands, k·p interpolation between the k-points): 1.8 min on 4 vCPUs (Intel Xeon)."]}}